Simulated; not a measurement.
{"formula": "Rb2Zn2Se2S", "space_group": "C2/m", "property": "relaxed structure and formation energy", "method": {"name": "r²SCAN+rVV10", "program": "dft"}, "notes": ["A learned potential took the relaxation's first steps, and DFT finished it. No distortion of lower symmetry was looked for, except any that an order of spins or orbitals brings, so the crystal may be unstable against one.", "The hull is built from a list of measured and predicted phases of these elements, in the same method. Most of those were relaxed by a learned potential and then loosely by DFT, which in a few left the potential's cell as it was.", "The formation energy is relative to bcc Rb, hcp Zn, trigonal Se and orthorhombic S₈.", "Our list of phases has no other structure of this formula, so none was compared.", "The gap in r²SCAN+rVV10 is typically 20 to 30% too narrow, by our tests."], "structure": {"cell": {"a": 13.281, "b": 4.105, "c": 8.185, "beta": 122.28}, "sites": [["Rb", "4i", 0.4359, 0, 0.6604], ["Zn", "4i", 0.1889, 0, 0.0676], ["Se", "4i", 0.1932, 0, 0.7591], ["S", "2a", 0, 0, 0]], "relaxed_in": "r²SCAN+rVV10", "before_relaxation": {"source": "a calculated one from the Alexandria database", "space_group": "C2/m", "cell": {"a": 13.617, "b": 4.188, "c": 8.352, "beta": 122.4}, "sites": [["Rb", "4i", 0.4362, 0, 0.6661], ["Zn", "4i", 0.1875, 0, 0.0657], ["Se", "4i", 0.1953, 0, 0.7636], ["S", "2a", 0, 0, 0]]}}, "values": {"formation_energy_eV_per_atom": -1.119, "energy_above_hull_meV_per_atom": 37, "cohesive_energy_eV_per_atom": 3.05, "band_gap_eV": 2.19, "gap_is_direct": true, "least_direct_gap_eV": 2.19, "density_g_per_cm3": 4.33, "volume_Å3_per_atom": 26.95, "magnetic_order": "none", "dimensions_of_bonding": 3, "is_polar": false, "nearest_neighbours_Å": {"Zn–S": 2.26, "Zn–Se": 2.51, "Rb–S": 3.18}, "neighbours": {"Rb": "2 S at 3.18 Å (80° apart) and 5 Se (2 at 3.56, 2 at 3.69 and 1 at 3.72 Å)", "Zn": "1 S at 2.26 Å and 3 Se (2 at 2.51 and 1 at 2.56 Å) [ZnSSe₃ tetrahedron, angles 103 to 114°]", "Se": "3 Zn (2 at 2.51 and 1 at 2.56 Å) and 5 Rb (2 at 3.56, 2 at 3.69 and 1 at 3.72 Å)", "S": "2 Zn at 2.26 Å (180° apart) and 4 Rb at 3.18 Å"}, "shortest_distances_of_other_pairs_Å": {"Zn–Zn": 3.16, "Rb–Rb": 3.82, "Rb–Zn": 3.83}, "lowest_mixture_of_other_formulas": [{"formula": "Rb2ZnSe2", "space_group": "Ibam", "share_of_atoms": 0.357, "formation_energy_eV_per_atom": -1.223, "structure_is_by_analogy": true}, {"formula": "Rb2Zn3S4", "space_group": "Ibam", "share_of_atoms": 0.321, "formation_energy_eV_per_atom": -1.162, "structure_is_from": "the Materials Project"}, {"formula": "Rb2Zn3Se4", "space_group": "Ibam", "share_of_atoms": 0.321, "formation_energy_eV_per_atom": -1.075, "structure_is_by_analogy": true}], "energy_above_that_mixture_meV_per_atom": 37}, "notes_on_the_results": {"notes": ["Through its 3 Se and 1 S, Zn shares edges with 2 Zn, and corners with 3 Zn (Zn–Se/S–Zn 110 to 180°). That count leaves out Rb.", "No moments survive from a start with parallel spins.", "The band gap is direct, at Γ."], "on_the_method": {"known_error": "On compounds with a large volume per atom in our tests, it missed measured formation enthalpies by 0.06 eV per atom and volumes by 1.7% on average. Its competing phases and elements may have used any of our builds. Put on one zero, their energies agreed within 0.13 meV per atom in nine of ten, but about one magnetic run in fifty ended in another state."}}, "run_times": {"relaxation_and_ground_state": ["The learned potential PET-MAD, first guess at the structure, which DFT may not use (7 atoms): 9 s on 4 vCPUs (AMD EPYC).", "r²SCAN+rVV10 single point, 2 runs (7 atoms): 12 s (48 k-points, spin-polarised) and 18 s (225 k-points) on 4 vCPUs (Intel Xeon).", "r²SCAN+rVV10 relaxation (7 atoms, 48 k-points, 5 steps): 13 s on 4 vCPUs (Intel Xeon).", "r²SCAN+rVV10 single point with band energies (7 atoms, 48 k-points, bands at 105 k-points): 5 s on 16 vCPUs (Intel Xeon).", "r²SCAN+rVV10 single point with band energies (7 atoms, 48 k-points, bands at 11 k-points): 6 s on 4 vCPUs (Intel Xeon).", "Together these used 5.2 vCPU-minutes."]}}